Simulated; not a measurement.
{"formula": "CaPt3Si2", "space_group": "C2/m", "property": "relaxed structure and formation energy", "method": {"name": "r²SCAN", "program": "our DFT code", "known_error": "On alloys and other crystals with few anions or none in our tests, it missed measured formation enthalpies by 0.05 eV per atom and volumes by 1.5% on average. Its competing phases and elements may have used any of our builds. Put on one zero, their energies agreed within 0.13 meV per atom in nine of ten, but about one magnetic run in fifty ended in another state."}, "notes": ["A learned potential took the relaxation's first steps, and DFT finished it. No distortion of lower symmetry was looked for, except any that an order of spins or orbitals brings, so the crystal may be unstable against one.", "The values with spin–orbit coupling rest on a further run, with no atom moved. All the others leave it out. In our tests on six compounds, our DFT code and VASP differed by 0.01 eV per atom on average in the coupling's effect on the formation energy.", "The hull is built from a list of measured and predicted phases of these elements, in the same method. Most of those were relaxed by a learned potential and then loosely by DFT, which in a few left the potential's cell as it was.", "In our tests the cohesive energies of 22 transition metals missed by 0.4 eV per atom on average, and a compound carries its elements' errors in proportion.", "The states at the Fermi level are averaged over about 0.1 eV.", "A label such as Ca1 counts that element's sites, in the structure's order.", "The formation energy is relative to fcc Ca, fcc Pt and diamond Si."], "caution": "Some of these results are doubtful; see the notes after them.", "structure": {"cell": {"a": 16.087, "b": 3.965, "c": 9.886, "beta": 106.65}, "sites": [["Ca", "2a", 0, 0, 0], ["Ca", "4i", 0.157, 0, 0.698], ["Pt", "2d", 0, 0.5, 0.5], ["Pt", "4i", 0.0373, 0, 0.3232], ["Pt", "4i", 0.2216, 0, 0.3938], ["Pt", "4i", 0.3259, 0, 0.0475], ["Pt", "4i", 0.3757, 0, 0.7999], ["Si", "4i", 0.1987, 0, 0.1308], ["Si", "4i", 0.3623, 0, 0.5507], ["Si", "4i", 0.4624, 0, 0.2226]], "relaxed_in": "r²SCAN", "before_relaxation": {"source": "a guess, made by putting other elements into another crystal's structure, and relaxing or resizing it with learned potentials", "space_group": "C2/m", "cell": {"a": 16.122, "b": 3.977, "c": 9.884, "beta": 107.16}, "sites": [["Ca", "2a", 0, 0, 0], ["Ca", "4i", 0.1571, 0, 0.7006], ["Pt", "2d", 0, 0.5, 0.5], ["Pt", "4i", 0.0384, 0, 0.3282], ["Pt", "4i", 0.223, 0, 0.3939], ["Pt", "4i", 0.3251, 0, 0.0452], ["Pt", "4i", 0.376, 0, 0.7994], ["Si", "4i", 0.1989, 0, 0.1299], ["Si", "4i", 0.3631, 0, 0.5524], ["Si", "4i", 0.4635, 0, 0.2195]]}}, "values": {"formation_energy_eV_per_atom": -0.988, "energy_above_hull_meV_per_atom": 1, "cohesive_energy_eV_per_atom": 5.73, "band_gap_eV": 0.0, "states_at_fermi_level_per_eV_per_atom": 0.34, "unenhanced_sommerfeld_coefficient_mJ_per_K2_per_mol_of_atoms": 0.79, "density_g_per_cm3": 11.24, "volume_Å3_per_atom": 16.78, "magnetic_order": "none", "formation_energy_with_spin_orbit_eV_per_atom": -0.963, "band_gap_with_spin_orbit_eV": 0.0, "states_at_fermi_level_with_spin_orbit_per_eV_per_atom": 0.35, "dimensions_of_bonding": 3, "is_polar": false, "nearest_neighbours_Å": {"Pt–Si": 2.35, "Ca–Si": 3.02, "Ca–Pt": 3.07}, "neighbours": {"Ca1": "10 Pt (2 at 3.08, 4 at 3.09 and 4 at 3.57 Å) and 6 Si (2 at 3.09 and 4 at 3.15 Å)", "Ca2": "6 Si (2 at 3.02, 2 at 3.10 and 2 at 3.15 Å) and 9 Pt at 3.07 to 3.45 Å", "Pt1": "4 Si (2 at 2.41 and 2 at 2.63 Å), 4 Pt at 2.82 Å and 4 Ca at 3.36 Å", "Pt2": "4 Si (2 at 2.38 and 2 at 2.63 Å), 5 Pt (2 at 2.82, 1 at 2.84 and 2 at 2.89 Å) and 2 Ca at 3.07 and 3.08 Å", "Pt3": "4 Si (1 at 2.35, 1 at 2.52 and 2 at 2.54 Å), 5 Pt (3 at 2.84 and 2 at 2.89 Å) and 3 Ca (2 at 3.10 and 1 at 3.45 Å)", "Pt4": "4 Si (1 at 2.38, 1 at 2.41 and 2 at 2.61 Å), 3 Pt (1 at 2.79 and 2 at 3.07 Å) and 4 Ca (2 at 3.15 and 2 at 3.57 Å)", "Pt5": "4 Si (1 at 2.41, 2 at 2.51 and 1 at 2.68 Å), 5 Pt (1 at 2.79 and 4 at 2.89 Å) and 3 Ca (2 at 3.09 and 1 at 3.37 Å)", "Si1": "6 Pt at 2.41 to 2.61 Å and 3 Ca (1 at 3.09 and 2 at 3.15 Å)", "Si2": "7 Pt at 2.35 to 2.63 Å, 1 Si at 3.06 Å and 2 Ca at 3.10 Å", "Si3": "5 Pt (3 at 2.38, 1 at 2.63 and 1 at 2.68 Å), 4 Ca (2 at 3.02 and 2 at 3.15 Å) and 1 Si at 3.06 Å"}, "shortest_distances_of_other_pairs_Å": {"Ca–Ca": 3.96}, "lowest_mixture_of_other_formulas": [{"formula": "CaPt2Si2", "space_group": "P4/nmm", "share_of_atoms": 0.441, "formation_energy_eV_per_atom": -1.013, "structure_is_by_analogy": true}, {"formula": "Ca3Pt23Si11", "space_group": "Fm-3m", "share_of_atoms": 0.363, "formation_energy_eV_per_atom": -0.909, "structure_is_by_analogy": true}, {"formula": "CaPt2Si", "space_group": "Cmcm", "share_of_atoms": 0.196, "formation_energy_eV_per_atom": -1.082, "structure_is_from": "our own calculations"}], "energy_above_that_mixture_meV_per_atom": 1}, "notes_on_the_results": {"notes": ["Learned potentials relaxed some other structures of this formula and put them higher, and DFT didn't calculate them, so one may still be lower.", "The relaxed crystal is itself among the listed phases, one built by analogy with a form of YPt₃Si₂.", "No lower state came from starting with parallel spins."]}, "run_times": {"relaxation_and_ground_state": ["The learned potential PET-MAD, first guess at the structure, which DFT may not use (18 atoms): 14 s on 4 vCPUs (AMD EPYC).", "Our DFT code, r²SCAN single point (18 atoms, 36 k-points, spin-polarised): 23 s on 4 vCPUs (AMD EPYC).", "Our DFT code, r²SCAN single point, 4 runs (18 atoms): from 7 s (120 k-points, spin-polarised, light settings) to 23 s (375 k-points) on 16 vCPUs (AMD EPYC), summing to 57 s.", "Our DFT code, r²SCAN relaxation (18 atoms, 144 k-points, 6 steps): 18 s on 16 vCPUs (AMD EPYC).", "Our DFT code, r²SCAN single point with band energies (18 atoms, 144 k-points, bands at 241 k-points): 29 s on 16 vCPUs (AMD EPYC).", "Our DFT code, r²SCAN single point with density of states (18 atoms, 60 k-points, 480-point k-mesh for the density of states): 20 s on 16 vCPUs (AMD EPYC).", "Our DFT code, r²SCAN+SOC single point with density of states (18 atoms, 60 k-points, 480-point k-mesh for the density of states): 65 s on 16 vCPUs (AMD EPYC).", "Together these used 53 vCPU-minutes."]}}